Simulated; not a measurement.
{"series": "AlN with n Be on cation sites and n Si on cation sites, in a cell of 48 formula units, stress-free", "what_changes": "the number n", "about": "These values are gathered from the members' own records, and the series may have further members that aren't given here. A pair of members is compared in the methods that have both. The methods disagree on it if two put it in opposite orders, each by more than any stated margin, and it's otherwise too close to tell if one is within that margin. Signs are counted likewise. A percentage is null where the mean size is within the margin. Agreement between methods doesn't show that they're right.", "quantities": [{"quantity": "the rock salt phase's energy over the wurtzite phase's, in meV per formula unit", "methods_and_checks": ["DFT, from structures that the learned potential PET-MAD proposed. Each semilocal functional has its own relaxations, and any other method is a single point on those of r²SCAN+rVV10. Rock salt's cations are always quasi-random. The nearest checks against measurements follow, for r²SCAN+rVV10. The dopant's share past which rock salt is lower than wurtzite, against where it first appears in films: 33% off on 4 values (mark 25%). This missed our marks. It's 49% against 35 to 40% in AlScN, 37% against 58% in ZnMgO, and 19% against 30% in AlCrN."], "members": [{"member": "n = 0 (Al48N48)", "r²SCAN+rVV10": 300.9, "r²SCAN": 342.2, "PBEsol": 208.7, "LDA": 194.0, "HSE06": 290.4, "RPA@r²SCAN": 313.4}, {"member": "n = 2 (Al44Be2Si2N48)", "r²SCAN+rVV10": 352.3, "r²SCAN": 392.5, "PBEsol": 255.3, "LDA": 241.9, "HSE06": 340.5}, {"member": "n = 4 (Al40Be4Si4N48)", "r²SCAN+rVV10": 370.0, "r²SCAN": 409.3, "PBEsol": 270.0, "LDA": 257.5, "HSE06": 356.8}, {"member": "n = 6 (Al36Be6Si6N48)", "r²SCAN+rVV10": 411.1, "r²SCAN": 449.5, "PBEsol": 306.6, "LDA": 294.9, "HSE06": 396.6}, {"member": "n = 8 (Al32Be8Si8N48)", "r²SCAN+rVV10": 464.7, "r²SCAN": 502.2, "PBEsol": 354.1, "LDA": 343.8, "HSE06": 448.4}, {"member": "n = 12 (Al24Be12Si12N48)", "r²SCAN+rVV10": 552.7, "r²SCAN": 585.6, "PBEsol": 436.1, "LDA": 428.6, "HSE06": 533.6}], "agreement": {"margin": 2.0, "all methods": {"on_each_member's_sign": {"agree": 6, "disagree": 0}, "on_each_pair's_order": {"agree": 15, "disagree": 0}}, "r²SCAN against r²SCAN+rVV10": {"on_each_member's_sign": {"agree": 6, "disagree": 0}, "on_each_pair's_order": {"agree": 15, "disagree": 0}, "mean_difference": 38.3, "mean_absolute_difference_as_percent_of_the_mean_size": 9.4, "mean_absolute_difference_in_changes_between_members_as_percent_of_their_mean_size": 3.1}, "PBEsol against r²SCAN+rVV10": {"on_each_member's_sign": {"agree": 6, "disagree": 0}, "on_each_pair's_order": {"agree": 15, "disagree": 0}, "mean_difference": -103.0, "mean_absolute_difference_as_percent_of_the_mean_size": 25.3, "mean_absolute_difference_in_changes_between_members_as_percent_of_their_mean_size": 10.2}, "LDA against r²SCAN+rVV10": {"on_each_member's_sign": {"agree": 6, "disagree": 0}, "on_each_pair's_order": {"agree": 15, "disagree": 0}, "mean_difference": -115.0, "mean_absolute_difference_as_percent_of_the_mean_size": 28.2, "mean_absolute_difference_in_changes_between_members_as_percent_of_their_mean_size": 7.4}, "HSE06 against r²SCAN+rVV10": {"on_each_member's_sign": {"agree": 6, "disagree": 0}, "on_each_pair's_order": {"agree": 15, "disagree": 0}, "mean_difference": -14.2, "mean_absolute_difference_as_percent_of_the_mean_size": 3.5, "mean_absolute_difference_in_changes_between_members_as_percent_of_their_mean_size": 3.5}}}, {"quantity": "the wurtzite phase's gap, in eV", "methods_and_checks": ["DFT, from structures that the learned potential PET-MAD proposed. Each semilocal functional has its own relaxations, and any other method is a single point on those of r²SCAN+rVV10. The gap counts a defect's level. The nearest checks against measurements follow. The HSE06 gap, against AlScN, AlBN, AlYN and ZnMgO films: 12% off on 13 values (mark 10%); the changes are 39% off; 7 of 8 go the right way. This missed our marks."], "members": [{"member": "n = 0 (Al48N48)", "r²SCAN+rVV10": 4.89, "r²SCAN": 4.9, "PBEsol": 4.11, "LDA": 4.42, "HSE06": 5.63, "G₀W₀@r²SCAN": 6.42}, {"member": "n = 2 (Al44Be2Si2N48)", "r²SCAN+rVV10": 4.77, "r²SCAN": 4.78, "PBEsol": 4.01, "LDA": 4.3, "HSE06": 5.53}, {"member": "n = 4 (Al40Be4Si4N48)", "r²SCAN+rVV10": 4.51, "r²SCAN": 4.52, "PBEsol": 3.78, "LDA": 4.01, "HSE06": 5.28}, {"member": "n = 6 (Al36Be6Si6N48)", "r²SCAN+rVV10": 4.17, "r²SCAN": 4.18, "PBEsol": 3.47, "LDA": 3.63, "HSE06": 4.95}, {"member": "n = 8 (Al32Be8Si8N48)", "r²SCAN+rVV10": 4.41, "r²SCAN": 4.42, "PBEsol": 3.68, "LDA": 3.84, "HSE06": 5.2}, {"member": "n = 12 (Al24Be12Si12N48)", "r²SCAN+rVV10": 4.38, "r²SCAN": 4.4, "PBEsol": 3.67, "LDA": 3.71, "HSE06": 5.13}], "agreement": {"margin": 0.03, "all methods": {"on_each_member's_sign": {"agree": 6, "disagree": 0}, "on_each_pair's_order": {"agree": 14, "disagree": 0, "too_close_to_tell": 1}}, "r²SCAN against r²SCAN+rVV10": {"on_each_member's_sign": {"agree": 6, "disagree": 0}, "on_each_pair's_order": {"agree": 14, "disagree": 0, "too_close_to_tell": 1}, "mean_difference": 0.0117, "mean_absolute_difference_as_percent_of_the_mean_size": 0.3, "mean_absolute_difference_in_changes_between_members_as_percent_of_their_mean_size": 1.0}, "PBEsol against r²SCAN+rVV10": {"on_each_member's_sign": {"agree": 6, "disagree": 0}, "on_each_pair's_order": {"agree": 14, "disagree": 0, "too_close_to_tell": 1}, "mean_difference": -0.735, "mean_absolute_difference_as_percent_of_the_mean_size": 16.3, "mean_absolute_difference_in_changes_between_members_as_percent_of_their_mean_size": 11.3}, "LDA against r²SCAN+rVV10": {"on_each_member's_sign": {"agree": 6, "disagree": 0}, "on_each_pair's_order": {"agree": 14, "disagree": 0, "too_close_to_tell": 1}, "mean_difference": -0.537, "mean_absolute_difference_as_percent_of_the_mean_size": 11.9, "mean_absolute_difference_in_changes_between_members_as_percent_of_their_mean_size": 27.5}, "HSE06 against r²SCAN+rVV10": {"on_each_member's_sign": {"agree": 6, "disagree": 0}, "on_each_pair's_order": {"agree": 14, "disagree": 0, "too_close_to_tell": 1}, "mean_difference": 0.765, "mean_absolute_difference_as_percent_of_the_mean_size": 16.9, "mean_absolute_difference_in_changes_between_members_as_percent_of_their_mean_size": 7.2}}}, {"quantity": "the barrier to uniform reversal by the layered hexagonal structure, in meV per formula unit", "methods_and_checks": ["DFT, from structures that the learned potential PET-MAD proposed. Each semilocal functional has its own relaxations, and any other method is a single point on those of r²SCAN+rVV10. A barrier is its top over the starting state, so it leaves out the larger climb from any lower structure on the way. Barriers have no measured values. The nearest checks against measurements follow, for r²SCAN+rVV10. The steepest slope of a uniform reversal's energy against its polarisation, in stress-free cells, against alloy films' coercive fields: 4.0 times as large on 9 values (mark 50%). This missed our marks. In clamped AlScN it's 6 times. Films switch by nuclei and moving walls. That slope's relative changes, against those of coercive fields: the changes are 39% off; 12 of 14 go the right way. This met our marks."], "members": [{"member": "n = 0 (Al48N48)", "r²SCAN+rVV10": 226.2, "r²SCAN": 234.8, "PBEsol": 194.5, "LDA": 194.1, "HSE06": 223.6, "RPA@r²SCAN": 243.0}, {"member": "n = 2 (Al44Be2Si2N48)", "r²SCAN+rVV10": 241.1, "r²SCAN": 250.3, "PBEsol": 206.9, "LDA": 205.7, "HSE06": 238.4}, {"member": "n = 4 (Al40Be4Si4N48)", "r²SCAN+rVV10": 241.5, "r²SCAN": 250.5, "PBEsol": 206.2, "LDA": 204.7, "HSE06": 238.1}, {"member": "n = 6 (Al36Be6Si6N48)", "r²SCAN+rVV10": 270.3, "r²SCAN": 278.7, "PBEsol": 232.9, "LDA": 232.5, "HSE06": 266.1}, {"member": "n = 8 (Al32Be8Si8N48)", "r²SCAN+rVV10": 307.4, "r²SCAN": 315.3, "PBEsol": 267.2, "LDA": 268.2, "HSE06": 302.7}, {"member": "n = 12 (Al24Be12Si12N48)", "r²SCAN+rVV10": 365.9, "r²SCAN": 372.5, "PBEsol": 322.5, "LDA": 325.7, "HSE06": 360.5}], "agreement": {"margin": 2.0, "all methods": {"on_each_member's_sign": {"agree": 6, "disagree": 0}, "on_each_pair's_order": {"agree": 14, "disagree": 0, "too_close_to_tell": 1}}, "r²SCAN against r²SCAN+rVV10": {"on_each_member's_sign": {"agree": 6, "disagree": 0}, "on_each_pair's_order": {"agree": 14, "disagree": 0, "too_close_to_tell": 1}, "mean_difference": 8.28, "mean_absolute_difference_as_percent_of_the_mean_size": 3.0, "mean_absolute_difference_in_changes_between_members_as_percent_of_their_mean_size": 1.8}, "PBEsol against r²SCAN+rVV10": {"on_each_member's_sign": {"agree": 6, "disagree": 0}, "on_each_pair's_order": {"agree": 14, "disagree": 0, "too_close_to_tell": 1}, "mean_difference": -37.0, "mean_absolute_difference_as_percent_of_the_mean_size": 13.4, "mean_absolute_difference_in_changes_between_members_as_percent_of_their_mean_size": 8.5}, "LDA against r²SCAN+rVV10": {"on_each_member's_sign": {"agree": 6, "disagree": 0}, "on_each_pair's_order": {"agree": 14, "disagree": 0, "too_close_to_tell": 1}, "mean_difference": -36.9, "mean_absolute_difference_as_percent_of_the_mean_size": 13.4, "mean_absolute_difference_in_changes_between_members_as_percent_of_their_mean_size": 5.7}, "HSE06 against r²SCAN+rVV10": {"on_each_member's_sign": {"agree": 6, "disagree": 0}, "on_each_pair's_order": {"agree": 14, "disagree": 0, "too_close_to_tell": 1}, "mean_difference": -3.83, "mean_absolute_difference_as_percent_of_the_mean_size": 1.4, "mean_absolute_difference_in_changes_between_members_as_percent_of_their_mean_size": 2.2}}}, {"quantity": "the barrier on the lowest free path found, in meV per formula unit", "methods_and_checks": ["DFT, from structures that the learned potential PET-MAD proposed. Each semilocal functional has its own relaxations, and any other method is a single point on those of r²SCAN+rVV10. A barrier is its top over the starting state, so it leaves out the larger climb from any lower structure on the way. On a free path the rows of atoms needn't reverse in step, so its barrier depends on the cell's size. The main method is r²SCAN+rVV10. The other methods have only the saddle that is highest in the main one. Barriers have no measured values. The nearest checks against measurements follow, for r²SCAN+rVV10. The steepest slope of a uniform reversal's energy against its polarisation, in stress-free cells, against alloy films' coercive fields: 4.0 times as large on 9 values (mark 50%). This missed our marks. In clamped AlScN it's 6 times. Films switch by nuclei and moving walls. That slope's relative changes, against those of coercive fields: the changes are 39% off; 12 of 14 go the right way. This met our marks."], "members": [{"member": "n = 0 (Al48N48)", "r²SCAN+rVV10": 95.0, "r²SCAN": 91.4, "PBEsol": 92.5, "LDA": 96.0, "HSE06": 92.0}, {"member": "n = 2 (Al44Be2Si2N48)", "r²SCAN+rVV10": 88.5, "r²SCAN": 85.0, "PBEsol": 86.7, "LDA": 89.8, "HSE06": 85.8}, {"member": "n = 4 (Al40Be4Si4N48)", "r²SCAN+rVV10": 77.8, "r²SCAN": 74.2, "PBEsol": 77.0, "LDA": 80.2, "HSE06": 75.1}, {"member": "n = 6 (Al36Be6Si6N48)", "r²SCAN+rVV10": 76.2, "r²SCAN": 72.2, "PBEsol": 76.0, "LDA": 79.4, "HSE06": 73.3}, {"member": "n = 8 (Al32Be8Si8N48)", "r²SCAN+rVV10": 79.6, "r²SCAN": 75.9, "PBEsol": 78.7, "LDA": 81.9, "HSE06": 76.6}, {"member": "n = 12 (Al24Be12Si12N48)", "r²SCAN+rVV10": 87.3, "r²SCAN": 83.5, "PBEsol": 86.6, "LDA": 90.4, "HSE06": 85.0}], "agreement": {"margin": 2.0, "all methods": {"on_each_member's_sign": {"agree": 6, "disagree": 0}, "on_each_pair's_order": {"agree": 12, "disagree": 0, "too_close_to_tell": 3}}, "r²SCAN against r²SCAN+rVV10": {"on_each_member's_sign": {"agree": 6, "disagree": 0}, "on_each_pair's_order": {"agree": 12, "disagree": 0, "too_close_to_tell": 3}, "mean_difference": -3.7, "mean_absolute_difference_as_percent_of_the_mean_size": 4.4, "mean_absolute_difference_in_changes_between_members_as_percent_of_their_mean_size": 2.4}, "PBEsol against r²SCAN+rVV10": {"on_each_member's_sign": {"agree": 6, "disagree": 0}, "on_each_pair's_order": {"agree": 12, "disagree": 0, "too_close_to_tell": 3}, "mean_difference": -1.15, "mean_absolute_difference_as_percent_of_the_mean_size": 1.4, "mean_absolute_difference_in_changes_between_members_as_percent_of_their_mean_size": 11.1}, "LDA against r²SCAN+rVV10": {"on_each_member's_sign": {"agree": 6, "disagree": 0}, "on_each_pair's_order": {"agree": 12, "disagree": 0, "too_close_to_tell": 3}, "mean_difference": 2.22, "mean_absolute_difference_as_percent_of_the_mean_size": 2.6, "mean_absolute_difference_in_changes_between_members_as_percent_of_their_mean_size": 12.3}, "HSE06 against r²SCAN+rVV10": {"on_each_member's_sign": {"agree": 6, "disagree": 0}, "on_each_pair's_order": {"agree": 12, "disagree": 0, "too_close_to_tell": 3}, "mean_difference": -2.77, "mean_absolute_difference_as_percent_of_the_mean_size": 3.3, "mean_absolute_difference_in_changes_between_members_as_percent_of_their_mean_size": 3.4}}}, {"quantity": "the polarisation that reverses by the layered hexagonal structure, in μC/cm²", "methods_and_checks": ["DFT, from structures that the learned potential PET-MAD proposed. Each semilocal functional has its own relaxations, and any other method is a single point on those of r²SCAN+rVV10. The nearest checks against measurements follow, for r²SCAN+rVV10. The polarisation, against the remanent one of AlScN, AlBN, AlYN, AlGdN, GaScN and ZnMgO films: 7% off on 15 values (mark 10%); the changes are 37% off; 6 of 6 go the right way. This met our marks."], "members": [{"member": "n = 0 (Al48N48)", "r²SCAN+rVV10": 135.0, "r²SCAN": 134.7, "PBEsol": 133.8, "LDA": 136.0}, {"member": "n = 2 (Al44Be2Si2N48)", "r²SCAN+rVV10": 136.6, "r²SCAN": 136.4, "PBEsol": 135.5, "LDA": 137.7}, {"member": "n = 4 (Al40Be4Si4N48)", "r²SCAN+rVV10": 137.8, "r²SCAN": 137.5, "PBEsol": 136.7, "LDA": 138.9}, {"member": "n = 6 (Al36Be6Si6N48)", "r²SCAN+rVV10": 140.0, "r²SCAN": 139.7, "PBEsol": 139.0, "LDA": 141.2}, {"member": "n = 8 (Al32Be8Si8N48)", "r²SCAN+rVV10": 142.2, "r²SCAN": 141.9, "PBEsol": 141.2, "LDA": 143.5}, {"member": "n = 12 (Al24Be12Si12N48)", "r²SCAN+rVV10": 147.1, "r²SCAN": 146.8, "PBEsol": 146.2, "LDA": 148.6}], "agreement": {"margin": 0.3, "all methods": {"on_each_member's_sign": {"agree": 6, "disagree": 0}, "on_each_pair's_order": {"agree": 15, "disagree": 0}}, "r²SCAN against r²SCAN+rVV10": {"on_each_member's_sign": {"agree": 6, "disagree": 0}, "on_each_pair's_order": {"agree": 15, "disagree": 0}, "mean_difference": -0.283, "mean_absolute_difference_as_percent_of_the_mean_size": 0.2, "mean_absolute_difference_in_changes_between_members_as_percent_of_their_mean_size": 0.6}, "PBEsol against r²SCAN+rVV10": {"on_each_member's_sign": {"agree": 6, "disagree": 0}, "on_each_pair's_order": {"agree": 15, "disagree": 0}, "mean_difference": -1.05, "mean_absolute_difference_as_percent_of_the_mean_size": 0.8, "mean_absolute_difference_in_changes_between_members_as_percent_of_their_mean_size": 2.4}, "LDA against r²SCAN+rVV10": {"on_each_member's_sign": {"agree": 6, "disagree": 0}, "on_each_pair's_order": {"agree": 15, "disagree": 0}, "mean_difference": 1.2, "mean_absolute_difference_as_percent_of_the_mean_size": 0.9, "mean_absolute_difference_in_changes_between_members_as_percent_of_their_mean_size": 4.0}}}]}